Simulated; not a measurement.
{"formula": "Li2CeHgSe4", "space_group": "P2/m", "property": "spin–orbit splittings at the band edges", "method": {"name": "r²SCAN with spin–orbit coupling", "program": "dft", "known_error": "In our tests on 11 semiconductors with no atom heavier than tellurium, r²SCAN's split-off energies were typically 5% under the measured ones (in Carrier and Wei, arXiv:cond-mat/0403409), while its gaps are usually too narrow, and its spin splittings have had only one test against measurement (Sakano et al., arXiv:1205.3005)."}, "notes": ["The bands, and so the gap, were made self-consistent with spin–orbit coupling, with no atom moved.", "The crystal has an inversion, which with time reversal keeps every level twofold, so no band's spins are split.", "Coordinates of k are in the reciprocal axes of the conventional cell.", "The remaining notes are on the crystal's structure and ground state.", "r²SCAN leaves the 4f electron of trivalent Ce at the Fermi level, which can make an insulator a metal. A partly filled 4f shell has several states in r²SCAN, and a calculation can end in one that is up to 0.1 eV per atom above the lowest.", "With spin–orbit coupling a gap in r²SCAN is usually too narrow, so it needn't be nearer the real one than the gap without."], "caution": "The crystal's structure or ground state is in some doubt; see the notes after the results.", "structure": {"cell": {"a": 6.965, "b": 4.094, "c": 6.985, "beta": 111.07}, "sites": [["Li", "1a", 0, 0, 0], ["Li", "1e", 0.5, 0.5, 0], ["Ce", "1f", 0, 0.5, 0.5], ["Hg", "1g", 0.5, 0, 0.5], ["Se", "2m", 0.234, 0, 0.7702], ["Se", "2n", 0.2579, 0.5, 0.2585]], "relaxed_in": "r²SCAN", "starting_structure": "a calculated one from the Alexandria database"}, "values": {"r²SCAN_gap_without_the_coupling_eV": 0.38, "r²SCAN_gap_with_the_coupling_eV": 0.26, "valence_top_at": "zone-boundary point k = (0, 0.5, 0)", "conduction_bottom_at": "zone-boundary point k = (0.5, 0.5, −0.5)", "valence_spin_splitting_meV": 0, "valence_spin_splitting_coefficient_α_eV_Å": 0, "conduction_spin_splitting_meV": 0, "conduction_spin_splitting_coefficient_α_eV_Å": 0}, "ground_state": {"method": "r²SCAN", "program": "dft", "energy_above_hull_meV_per_atom": 85, "magnetic_order": "none"}, "notes_on_the_results": {"notes": ["Without the coupling, neither edge is a threefold level that lies clear of the other bands, so no split-off energy is given.", "The remaining notes are on the crystal's structure and ground state.", "In r²SCAN, a gap as narrow as this crystal's is often half the real one, or less.", "Its Ce comes out tetravalent, with no moment, which is doubtful in a compound without N, O, F or Cl: in our tests Ce was trivalent in all 30 such compounds that had a gap and a measured structure, though most of their formulas ask for that. So the real crystal, if it exists, may have moments on Ce, and then a narrower gap or none, whatever the method's usual error."]}, "run_times": {"this_property": ["r²SCAN+SOC single point with band energies (8 atoms, 80 k-points, with a search for the band edges over many further k-points): 15 s on 16 vCPUs (Intel Xeon)."]}}